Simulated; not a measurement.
{"material": "Sn(100) on NiGe(210) (MnP structure)", "family": "metal films on silicides and a germanide", "design": {"metal": "Sn(100)", "substrate": "NiGe(210)"}, "interface": "Sn(100) on NiGe(210) (MnP structure)", "metal_structure": "β-tin", "model": "A clean film on a clean face, at 0 K. It is strained to a common cell with at least six of its atoms to a layer, and never to a smaller one or a multiple of that, even where the two lattices match, so it usually meets the face at many different sites. The work of adhesion is the work to part them, or twice the metal's surface energy if that is less. The contact angle follows from it by the Young–Dupré equation.", "method": "r²SCAN+rVV10 with PAW at 450 eV, in the DFT code. The learned potential PET-MAD searched for the face's reconstruction and the film's placing, and DFT relaxed the lowest that it found, with the ceramic's lower half held and the film's outer layers rigid. There is no dipole correction. Each material's crystal and surface energy, and an insulator's band edges, were calculated once beforehand, and aren't among this design's timed runs.", "check_against_measurements": {"summary": "No measurement of wetting was found for these crystals, so the values are unchecked. On insulating oxides and halides, the same method's changes were 0.73 J/m² off, against 0.84 for predicting none.", "properties": {}}, "known_limit": "The work to part is the strained film's, while the metal's surface energy is the unstrained one. The contact angle, the cap on the work of adhesion and any interface energy therefore mix the two, and may be biased where the strain changes the film's area by over 5%, as it does in this cell. The size of that bias wasn't calculated.", "warnings": ["To fit the cell, the film is strained by over 7% in one direction, far more than a thick film would hold. The work to part is that strained film's, while the metal's surface energy, which sets the contact angle and caps the work of adhesion, is the unstrained one."], "caution": "Some of these results are doubtful; see the notes after them.", "work_of_adhesion_J_per_m2": 1.19, "work_to_part_J_per_m2": 1.7, "work_to_part_before_sides_relax_J_per_m2": 2.23, "work_to_part_by_PET_MAD_J_per_m2": 1.48, "given_back_as_sides_relax_J_per_m2": {"film": 0.4, "ceramic": 0.13}, "contact_angle_degrees": 0, "metal_surface_energy_J_per_m2": 0.59, "ceramic_surface_energy_mean_of_both_faces_J_per_m2": 1.72, "first_layer_above_highest_ceramic_atom_angstrom": 1.87, "first_layer_to_nearest_ceramic_atom": {"Sn–Ge": {"least_angstrom": 2.85, "mean_angstrom": 3.11, "film_atoms": 6, "film_atoms_near_the_least": 4, "near_means_within_angstrom": 0.35}, "Sn–Ni": {"least_angstrom": 2.61, "mean_angstrom": 3.08, "film_atoms": 6, "film_atoms_near_the_least": 4, "near_means_within_angstrom": 0.35}}, "in_the_top_angstrom_of_a_cell_of_the_bare_face": "2 Ge and 2 Ni", "area_angstrom2": 50.2, "film_principal_strains": [-0.0145, -0.0835], "angle_as_laid_between_film_shortest_in_plane_bond_and_face_shortest_repeat_degrees": 14.0, "k_mesh": [5, 3, 1], "crystals": ["NiGe is indexed in Pnma, with a = 5.301 Å, b = 3.433 Å, c = 5.782 Å, as DFT relaxed it. It started from the Crystallography Open Database's entry 9008935, which PET-MAD relaxed first."], "structure_relaxed_by_PET_MAD": {"cell_angstrom": [[0.0, 5.782, 0.0], [-8.674, 0.0, 0.0], [0.0, 0.0, 30.296]], "elements": ["Ge", "Ge", "Ni", "Ni", "Ni", "Ni", "Ge", "Ge", "Ge", "Ge", "Ni", "Ni", "Ni", "Ni", "Ge", "Ge", "Ge", "Ge", "Ni", "Ni", "Ni", "Ni", "Ge", "Ge", "Ge", "Ge", "Ni", "Ni", "Ni", "Ni", "Ge", "Ge", "Sn", "Sn", "Sn", "Sn", "Sn", "Sn", "Sn", "Sn", "Sn", "Sn", "Sn", "Sn", "Sn", "Sn", "Sn", "Sn", "Sn", "Sn", "Sn", "Sn", "Sn", "Sn", "Sn", "Sn"], "positions_angstrom": [[-2.735, 2.131, 5.501], [-7.071, 0.762, 5.5], [-4.778, 1.052, 5.89], [-0.441, 1.838, 5.889], [-6.066, 4.835, 6.836], [-1.729, 3.838, 6.836], [-8.047, 3.65, 6.747], [-3.71, 5.022, 6.747], [-5.585, 2.498, 7.448], [-1.247, 0.392, 7.448], [-7.528, 1.122, 7.849], [-3.192, 1.768, 7.849], [-0.14, 4.674, 8.862], [-4.478, 3.999, 8.862], [-2.131, 3.388, 9.092], [-6.468, 5.285, 9.092], [-8.187, 2.452, 9.613], [-3.849, 0.441, 9.623], [-1.485, 1.119, 9.788], [-5.819, 1.776, 9.789], [-2.83, 4.644, 10.972], [-7.169, 4.03, 10.968], [-4.83, 3.343, 11.183], [-0.497, 5.331, 11.181], [-2.247, 2.305, 11.762], [-6.582, 0.588, 11.757], [-4.245, 1.082, 11.966], [-8.587, 1.817, 11.946], [-5.54, 4.678, 12.984], [-1.216, 4.0, 12.987], [-7.591, 3.456, 13.284], [-3.248, 5.223, 13.312], [-4.55, 2.533, 14.171], [-7.233, 2.802, 16.039], [-10.336, 3.085, 15.457], [-6.168, -0.046, 15.322], [-8.926, 0.404, 14.119], [-11.436, 0.212, 16.044], [-4.047, 0.285, 18.874], [-6.879, 0.094, 18.278], [-9.706, 0.195, 18.768], [-4.15, 3.156, 17.567], [-6.971, 3.003, 19.11], [-10.17, 3.085, 19.023], [-5.539, 3.096, 21.862], [-8.43, 3.096, 21.862], [-11.322, 3.096, 21.862], [-6.262, 0.204, 21.862], [-9.153, 0.204, 21.862], [-12.045, 0.204, 21.862], [-4.093, 0.204, 24.796], [-6.984, 0.204, 24.796], [-9.876, 0.204, 24.796], [-4.816, 3.096, 24.796], [-7.707, 3.096, 24.796], [-10.599, 3.096, 24.796]]}, "structure_relaxed_by_DFT": {"cell_angstrom": [[0.0, 5.782, 0.0], [-8.674, 0.0, 0.0], [0.0, 0.0, 30.296]], "elements": ["Ge", "Ge", "Ni", "Ni", "Ni", "Ni", "Ge", "Ge", "Ge", "Ge", "Ni", "Ni", "Ni", "Ni", "Ge", "Ge", "Ge", "Ge", "Ni", "Ni", "Ni", "Ni", "Ge", "Ge", "Ge", "Ge", "Ni", "Ni", "Ni", "Ni", "Ge", "Ge", "Sn", "Sn", "Sn", "Sn", "Sn", "Sn", "Sn", "Sn", "Sn", "Sn", "Sn", "Sn", "Sn", "Sn", "Sn", "Sn", "Sn", "Sn", "Sn", "Sn", "Sn", "Sn", "Sn", "Sn"], "positions_angstrom": [[-2.735, 2.131, 5.501], [-7.071, 0.762, 5.5], [-4.778, 1.052, 5.89], [-0.441, 1.838, 5.889], [-6.066, 4.835, 6.836], [-1.729, 3.838, 6.836], [-8.047, 3.65, 6.747], [-3.71, 5.022, 6.747], [-5.585, 2.498, 7.448], [-1.247, 0.392, 7.448], [-7.528, 1.122, 7.849], [-3.192, 1.768, 7.849], [-0.14, 4.674, 8.862], [-4.478, 3.999, 8.862], [-2.131, 3.388, 9.092], [-6.468, 5.285, 9.092], [-8.219, 2.45, 9.59], [-3.876, 0.435, 9.592], [-1.504, 1.099, 9.799], [-5.839, 1.786, 9.79], [-2.836, 4.658, 10.953], [-7.165, 4.004, 10.94], [-4.817, 3.334, 11.172], [-0.488, 5.316, 11.182], [-2.252, 2.304, 11.758], [-6.59, 0.575, 11.744], [-4.244, 1.064, 11.928], [-8.584, 1.813, 11.918], [-5.553, 4.674, 12.949], [-1.226, 3.98, 12.974], [-7.597, 3.464, 13.257], [-3.25, 5.211, 13.295], [-4.487, 2.53, 14.121], [-7.159, 2.726, 15.974], [-10.337, 3.16, 15.491], [-6.0, -0.102, 15.344], [-8.81, 0.365, 14.078], [-11.368, 0.262, 15.99], [-4.091, 0.492, 18.725], [-6.938, 0.215, 18.279], [-9.755, 0.198, 18.729], [-4.266, 3.337, 17.496], [-7.061, 3.103, 19.042], [-10.223, 3.091, 18.874], [-5.596, 3.073, 21.769], [-8.487, 3.073, 21.769], [-11.379, 3.073, 21.769], [-6.319, 0.182, 21.769], [-9.21, 0.182, 21.769], [-12.102, 0.182, 21.769], [-4.15, 0.182, 24.703], [-7.042, 0.182, 24.703], [-9.933, 0.182, 24.703], [-4.873, 3.073, 24.703], [-7.764, 3.073, 24.703], [-10.656, 3.073, 24.703]]}, "work_of_adhesion_is_capped": "The calculated work to part is larger than the metal's own work of cohesion, so the work of adhesion is the latter. The work to part is the interface's, and a margin of under about 0.1 J/m² doesn't settle which would break first.", "notes_on_the_results": {"warnings": ["The first layer has been pulled out of shape. For 1 of its 6 Sn, the nearest atom of the film's other layers is 4.60 Å away, against 3.02 Å as it was laid. Parting the film just behind that layer wasn't calculated.", "In every placing that PET-MAD tried, some atom left its layer, so this interface is not abrupt."]}, "run_times": ["search of a film's placings with PET-MAD (56 atoms): 63 s on 16 vCPUs (AMD EPYC).", "r²SCAN+rVV10 relaxation of a slab, 6 runs (24 to 56 atoms): 25 to 799 s each on 16 vCPUs (AMD EPYC, Intel Xeon)."]}